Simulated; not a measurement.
{"title": "On MgF₂(110), one Mg atom takes 1 CO", "sort": "ligand addition", "process": "A model of a step in thermal atomic layer etching. Materials and reagents are varied systematically, so this pair needn't be a known or workable etch.", "surface": "MgF₂(110). The reacting atom is one of the top Mg atoms, chosen for its low coordination. It starts with 5 F as neighbours, of which no F is terminal.", "notation": "Each energy is that of its equation's right side less the left, so it's negative where energy is released. What isn't in square brackets is a gas.", "series": [{"series": "On fluorides and fluorinated surfaces, a metal atom takes 1 CO", "what_changes": "the surface", "here": "MgF₂(110)"}, {"series": "On the (110) face of a rutile difluoride, a metal atom takes 1 CO", "what_changes": "the compound", "here": "MgF₂"}, {"series": "On MgF₂(110), one Mg atom takes 1 of a neutral base", "what_changes": "the ligand", "here": "CO"}, {"series": "On MgF₂(110), one Mg atom takes one CO after another", "what_changes": "their number", "here": 1}], "method": {"slab": "The slab was cut from the crystal, at r²SCAN+rVV10's lattice, as a stoichiometric and nonpolar one whose ending the learned potential PET-MAD chose. Both its sides were relaxed in r²SCAN+rVV10 before its lowest atoms were held. For this record DFT relaxed all but the 40 held atoms of the slab's 144 (Mg₄₈F₉₆), in a periodic cell of 13.02 by 13.78 Å at 62° (1.58 nm²) that is 30 Å high.", "dft": "Plane-wave PAW DFT in our DFT code, with a cutoff of 570 eV (around which the plane waves fade out), the Γ point alone, Gaussian smearing of 0.02 eV and a dipole correction. Each gas is one molecule in a box, at the same cutoff. Structures were converged on r²SCAN+rVV10's own forces, to 0.03 eV/Å unless a doubt says otherwise, by our optimiser, in which a learned potential only chooses the next point. Each energy is then a single point with a search for lower electronic states, magnetic ones included. The values in HSE06-D3(BJ), rev-vdW-DF2, RPBE and ωB97M-V are such single points on r²SCAN+rVV10's structures, and not those methods' own minima or saddles. RPBE has no dispersion term, so can put a state that dispersion binds, as it does a large adsorbed molecule, far too high.", "search": "Each changed surface was searched with the potential PET-MAD-S 1.6, learned from r²SCAN without spin, with D3(BJ) added, in 144 to 528 relaxations from random starts, short hot dynamics, ligands placed anew and hops of anions. Only forms in which every ligand is whole and bonded to the reacting atom, and no other metal atom has moved by over 1.6 Å, were counted. Those counts include a deeper search, from new starts and with more moves of anions, for the surface without its Mg atom and 2 F. The vacancy was also searched without the limit on moves. Molecules' shapes and spins were searched with the learned potential OrbMol-v2. DFT relaxed the lowest one or few of each, and its own lowest is given. A lower form may exist.", "crystal": "The bulk crystal is MgF₂ in the space group P4_2/mnm, relaxed in r²SCAN+rVV10, with a 5×5×7 mesh of k-points."}, "known_errors": ["This sort of step hasn't been checked against measurements on surfaces.", "A search with twice the effort and another seed led DFT to a form of one of the changed surfaces over 0.1 eV lower in 11 of 46 repeated cases (by up to 1.33 eV). Those repeats were made without any deeper search. On halides, slabs with 1.5 to 2.1 times the atoms changed 12 cases' energies by 0.076 eV on average (2.1% of their mean size), and by at most 0.22. VASP, on the same structures and where it found the same total moments, changed 26 cases' energies by 0.035 eV on average (1.3% of their mean size), and by at most 0.18. A finer k-mesh changed 24 cases' energies by 0.007 eV on average (0.2% of their mean size), and by at most 0.08.", "With two or more ligands on the atom, one search alone can miss a far lower form. ", "Molecules and crystals passed our check of the changes between like cases, against measured or tabulated enthalpies, which include the vibrations that these energies lack. r²SCAN+rVV10's mean errors, with their shares of the enthalpies' mean size, were 0.17 eV (5%) for 19 sublimations of halides, 0.10 eV (9%) for 13 gaseous dimers and adducts, 0.31 eV (33%) for 9 gas reactions that each exchange two to four F for Cl (half of it from InF₃ alone) and 0.33 eV (35%) for 4 reactions that form gaseous acetylacetonates. In the first two groups its values mostly lie above the enthalpies. On r²SCAN+rVV10's structures the four shares were 4, 8, 50 and 52% in HSE06-D3(BJ); 11, 10, 39 and 46% in rev-vdW-DF2; 43, 42, 41 and 53% in RPBE; 4, 5, 35 and 24% in ωB97M-V.", "Energies are electronic ones, extrapolated to no smearing, with no zero-point, thermal or entropy terms and no spin–orbit coupling. They hold for this slab and coverage, and the slab's size wasn't varied for this case.", "These are differences between minima. No barrier was calculated, nor any decomposition of the ligands, and each gas is the one written molecule, though some would condense or form larger ones."], "values": [{"quantity": "energy to take up the last ligand", "definition": "[the starting surface] + CO → [the surface with 1 CO on its Mg atom]", "eV": {"r²SCAN+rVV10": -0.57, "HSE06-D3(BJ)": -0.53, "rev-vdW-DF2": -0.49, "RPBE": -0.2, "ωB97M-V": -0.51}, "agreement": "The 4 methods with dispersion agree on the sign, and span 0.08 eV, or 14% of r²SCAN+rVV10's value. RPBE, without dispersion, has the same sign as r²SCAN+rVV10."}, {"quantity": "energy for the atom to leave with its ligands", "definition": "[the surface with 1 CO on its Mg atom] → [the surface without its Mg atom and 2 F] + MgF₂(CO)", "eV": {"r²SCAN+rVV10": 6.29, "HSE06-D3(BJ)": 6.03, "rev-vdW-DF2": 5.49, "RPBE": 4.24, "ωB97M-V": 6.06}, "agreement": "The 4 methods with dispersion agree on the sign, and span 0.80 eV, or 13% of r²SCAN+rVV10's value. RPBE, without dispersion, has the same sign as r²SCAN+rVV10."}, {"quantity": "energy for the atom to leave as its plain halide", "definition": "[the starting surface] → [the surface without its Mg atom and 2 F] + MgF₂", "eV": {"r²SCAN+rVV10": 6.21, "HSE06-D3(BJ)": 5.95, "rev-vdW-DF2": 5.42, "RPBE": 4.37, "ωB97M-V": 5.95}, "agreement": "The 4 methods with dispersion agree on the sign, and span 0.79 eV, or 13% of r²SCAN+rVV10's value. RPBE, without dispersion, has the same sign as r²SCAN+rVV10."}, {"quantity": "energy of the whole removal from this site", "definition": "[the starting surface] + CO → [the surface without its Mg atom and 2 F] + MgF₂(CO)", "eV": {"r²SCAN+rVV10": 5.72, "HSE06-D3(BJ)": 5.5, "rev-vdW-DF2": 5.0, "RPBE": 4.03, "ωB97M-V": 5.54}, "agreement": "The 4 methods with dispersion agree on the sign, and span 0.72 eV, or 13% of r²SCAN+rVV10's value. RPBE, without dispersion, has the same sign as r²SCAN+rVV10."}, {"quantity": "energy of the vacancy's healing", "definition": "[the surface without its Mg atom and 2 F] → [the surface without its Mg atom and 2 F, with its other metal atoms free to change sites]", "eV": {"HSE06-D3(BJ)": -0.99, "rev-vdW-DF2": -1.0, "RPBE": -0.99, "ωB97M-V": -1.03}}, {"quantity": "energy of the whole removal from the bulk crystal", "definition": "[one Mg atom's share of the bulk crystal] + CO → MgF₂(CO)", "eV": {"r²SCAN+rVV10": 3.89, "HSE06-D3(BJ)": 3.78, "rev-vdW-DF2": 3.4, "RPBE": 2.7, "ωB97M-V": 3.77}, "agreement": "The 4 methods with dispersion agree on the sign, and span 0.49 eV, or 13% of r²SCAN+rVV10's value. RPBE, without dispersion, has the same sign as r²SCAN+rVV10."}], "notes": ["The energies of leaving and removal are to the vacancy at the atom's own site. Adding the energy of healing gives them once its neighbours have moved."], "states": {"about": "All of these are r²SCAN+rVV10's, unless a key names another method. An atom's number is its place in the cell, and a bonded neighbour is any atom within about 1.3 times the sum of the covalent radii. A slab's gap and edges are those of the whole thin slab at its k-points, surface states and underside included, so they aren't the material's own. Where a molecule has no bound empty level, its LUMO is a state of its box. The dipole is the whole cell's, and is positive where its positive end is on top. Numbers differ from state to state. Positions are those of the reacting atom, its ligands and their bonded neighbours, or of the atoms around a vacancy, with the vacuum along +z.", "each": [{"state": "the starting surface", "formula": "Mg₄₈F₉₆", "bonded_neighbours_Å": {"Mg47": "F111 1.91, F96 1.96, F128 1.96, F121 1.96, F118 1.96"}, "bonds_that_tie_it_to_the_surface_Å": {"Mg47": [1.91, 1.96, 1.96, 1.96, 1.96]}, "bader_charges_e": {"Mg47": 1.8}, "gap_eV": {"r²SCAN+rVV10": 6.8, "HSE06-D3(BJ)": 8.13}, "band_edges_from_the_vacuum_eV": {"r²SCAN+rVV10": {"highest_filled": -9.19, "lowest_empty": -2.39}, "HSE06-D3(BJ)": {"highest_filled": -10.33, "lowest_empty": -2.2}}, "dipole_e_Å": 0.01, "positions_Å": "Mg47 3.25 3.04 13.72; F96 2.03 4.55 13.90; F111 3.25 3.04 11.81; F118 4.48 1.52 13.90; F121 4.49 4.55 13.90; F128 2.03 1.52 13.91"}, {"state": "the surface with 1 CO on its Mg atom", "formula": "Mg₄₈COF₉₆", "bonded_neighbours_Å": {"Mg47": "F111 1.96, F128 1.98, F96 1.98, F121 1.99, F118 1.99, C145 2.39"}, "bonds_that_tie_it_to_the_surface_Å": {"Mg47": [1.96, 1.98, 1.98, 1.99, 1.99]}, "ligands'_bonds_to_metal_atoms_Å": ["CO: C145–Mg47 2.39"], "rise_from_its_starting_place_Å": 0.08, "bader_charges_e": {"Mg47": 1.79, "C145": 1.17, "sum over the ligands": 0.02}, "gap_eV": {"r²SCAN+rVV10": 5.9, "HSE06-D3(BJ)": 7.63}, "band_edges_from_the_vacuum_eV": {"r²SCAN+rVV10": {"highest_filled": -8.98, "lowest_empty": -3.09}, "HSE06-D3(BJ)": {"highest_filled": -10.13, "lowest_empty": -2.5}}, "dipole_e_Å": 0.19, "positions_Å": "Mg47 3.28 3.04 13.80; F96 2.04 4.58 13.90; F111 3.25 3.04 11.84; F118 4.51 1.48 13.81; F121 4.51 4.60 13.81; F128 2.04 1.50 13.90; C145 3.62 3.04 16.17; O146 3.86 3.04 17.26"}, {"state": "CO", "formula": "CO", "bader_charges_e": {"C1": 1.21}}, {"state": "the surface without its Mg atom and 2 F", "formula": "Mg₄₇F₉₄", "other_starts_relaxed_by_dft_lie_higher_by_eV": [0.09, 0.3], "bonded_neighbours_Å": {"F109": "Mg31 1.88, Mg29 1.89", "F94": "Mg47 1.87, Mg22 1.88", "F116": "Mg46 1.85, Mg34 1.88", "F125": "Mg20 1.86, Mg46 1.88", "Mg47": "F94 1.87, F131 1.89, F112 1.94, F97 2.03, F121 2.07", "Mg36": "F130 1.87, F131 1.88, F117 1.92, F119 2.04, F118 2.06", "Mg22": "F94 1.88, F127 1.89, F96 1.94, F126 1.98, F95 2.09", "Mg20": "F125 1.86, F133 1.90, F124 1.94, F126 1.99, F93 2.02"}, "gap_eV": {"r²SCAN+rVV10": 6.23, "HSE06-D3(BJ)": 7.53}, "dipole_e_Å": 0.28, "positions_Å": "Mg20 -0.02 1.34 13.72; Mg22 0.05 4.73 13.71; Mg36 6.48 4.38 13.76; Mg47 3.29 5.99 13.79; F94 1.91 4.73 13.98; F109 3.29 3.06 11.81; F116 4.62 1.34 13.96; F125 1.82 1.34 13.99"}, {"state": "MgF₂(CO)", "formula": "MgCOF₂", "bonded_neighbours_Å": {"Mg1": "F3 1.76, F2 1.76, C4 2.34"}, "bader_charges_e": {"Mg1": 1.77, "F2": -0.89, "F3": -0.89, "C4": 1.16}, "homo_lumo_gap_eV": {"r²SCAN+rVV10": 4.66, "HSE06-D3(BJ)": 6.33}, "positions_Å": "Mg1 8.64 8.02 7.30; F2 8.47 6.74 6.11; F3 9.08 9.52 8.09; C4 7.48 6.98 9.05; O5 6.92 6.46 9.87"}, {"state": "MgF₂", "formula": "MgF₂", "bonded_neighbours_Å": {"Mg1": "F3 1.74, F2 1.74"}, "bader_charges_e": {"Mg1": 1.78, "F3": -0.89}}, {"state": "the surface without its Mg atom and 2 F, with its other metal atoms free to change sites", "formula": "Mg₄₇F₉₄", "bonded_neighbours_Å": {"Mg22": "F95 1.91, F110 1.92, F120 1.97, F117 1.98, F127 1.99", "F110": "Mg22 1.92, Mg29 1.98, Mg31 1.99", "F117": "Mg46 1.95, Mg22 1.98, Mg34 2.05", "F95": "Mg22 1.91, Mg47 1.91", "F127": "Mg46 1.99, Mg22 1.99, Mg20 2.01", "F120": "Mg22 1.97, Mg47 1.97, Mg36 1.98", "Mg20": "F94 1.87, F133 1.90, F126 1.96, F93 2.01, F127 2.01", "Mg24": "F97 1.87, F128 1.90, F100 1.96, F99 2.01, F98 2.01"}, "gap_eV": {"r²SCAN+rVV10": 6.66, "HSE06-D3(BJ)": 7.96}, "dipole_e_Å": 0.46}]}, "run_times": ["r²SCAN+rVV10 relaxation in our DFT code, with the learned potential PET-MAD choosing the steps, 6 runs (141 to 146 atoms): 34 to 76 s each on 16 vCPUs (AMD EPYC, Intel Xeon).", "r²SCAN+rVV10 single point in our DFT code, with a search for lower electronic states, 6 runs (141 to 146 atoms): 56 to 230 s each on 16 vCPUs (AMD EPYC, Intel Xeon).", "search for low forms with the learned potential PET-MAD and D3(BJ), 5 runs (141 to 146 atoms): 1,907 to 3,923 s each on 16 vCPUs (AMD EPYC, Intel Xeon).", "search for low forms with the learned potential PET-MAD and D3(BJ) (144 atoms): 3,133 s on 32 vCPUs (AMD EPYC).", "rev-vdW-DF2 single point in our DFT code, with a search for lower electronic states, 4 runs (141 to 146 atoms): 37 to 206 s each on 16 vCPUs (AMD EPYC, Intel Xeon).", "RPBE single point in our DFT code, with a search for lower electronic states, 4 runs (141 to 146 atoms): 31 to 55 s each on 16 vCPUs (AMD EPYC).", "HSE06-D3(BJ) single point in our DFT code, with a search for lower electronic states (144 atoms): 17 s on one H100.", "ωB97M-V single point in our DFT code, with a search for lower electronic states, 3 runs (141 to 144 atoms): 32 to 34 s each on one H200.", "HSE06-D3(BJ) single point in our DFT code, with a search for lower electronic states (146 atoms): 388 s on 16 vCPUs (Intel Xeon).", "ωB97M-V single point in our DFT code, with a search for lower electronic states (146 atoms): 1,508 s on 16 vCPUs (AMD EPYC).", "search for a molecule's low forms with the learned potential OrbMol-v2, 3 runs (3 to 5 atoms): 7 to 19 s each on 8 vCPUs (AMD EPYC).", "r²SCAN+rVV10 relaxation of a molecule in our DFT code, with the learned potential OrbMol-v2 choosing the steps, 3 runs (2 to 5 atoms): 11 to 50 s each on 16 vCPUs (AMD EPYC, Intel Xeon).", "r²SCAN+rVV10 single point of a molecule in our DFT code, with a search for lower electronic states, 3 runs (2 to 5 atoms): 31 to 100 s each on 8 vCPUs (AMD EPYC, Intel Xeon).", "rev-vdW-DF2 single point of a molecule in our DFT code, with a search for lower electronic states, 3 runs (2 to 5 atoms): 17 to 69 s each on 8 vCPUs (AMD EPYC, Intel Xeon).", "RPBE single point of a molecule in our DFT code, with a search for lower electronic states, 3 runs (2 to 5 atoms): 11 to 35 s each on 8 vCPUs (AMD EPYC, Intel Xeon).", "HSE06-D3(BJ) single point of a molecule in our DFT code, with a search for lower electronic states, 3 runs (2 to 5 atoms): 18 to 57 s each on 8 vCPUs (AMD EPYC, Intel Xeon).", "ωB97M-V single point of a molecule in our DFT code, with a search for lower electronic states, 3 runs (2 to 5 atoms): 62 to 123 s each on 8 vCPUs (AMD EPYC, Intel Xeon).", "HSE06-D3(BJ) single point in our DFT code, with a search for lower electronic states, 2 runs (141 atoms): 14 to 17 s each on one H200.", "r²SCAN+rVV10 single point of the bulk crystal in our DFT code, with a search for lower electronic states (6 atoms): 4 s on 16 vCPUs (AMD EPYC).", "rev-vdW-DF2 single point of the bulk crystal in our DFT code, with a search for lower electronic states (6 atoms): 4 s on 16 vCPUs (AMD EPYC).", "RPBE single point of the bulk crystal in our DFT code, with a search for lower electronic states (6 atoms): 3 s on 16 vCPUs (AMD EPYC).", "HSE06-D3(BJ) single point of the bulk crystal in our DFT code, with a search for lower electronic states (6 atoms): 53 s on 16 vCPUs (AMD EPYC).", "ωB97M-V single point of the bulk crystal in our DFT code, with a search for lower electronic states (6 atoms): 18 s on one H200."]}